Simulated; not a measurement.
{"what": "Modifying a surface, as before an etch: H replaced by Cl, on 4H-SiC(0001), with one H on each top Si atom", "coverage": "6 exchanges in the cell, which is 6.1 per nm², or 1/2 for each (1×1) cell of the unreconstructed face", "series": "The coverage changes, through 1, 3, 6, 9 and 12 in the cell.", "method": "Plane-wave PAW DFT in our DFT code, with a smooth cutoff centred on 570 eV, a Γ-centred 3×3 mesh, a dipole correction, and Gaussian smearing of 0.02 eV, extrapolated to zero. Slabs and gases were relaxed in r²SCAN+rVV10. RPBE, rev-vdW-DF2 and HSE06 are single points on the r²SCAN+rVV10 structures and lattice, and of those only rev-vdW-DF2 has dispersion. The cell keeps the untreated lattice, so a modified layer can be strained. Energies have no zero-point, thermal or spin–orbit terms, and none is a barrier. Each slab's energy had a search for lower electronic states, spin-polarised ones included (a lighter one in HSE06). Each gas is the lowest of a few shapes, in each functional's own lowest spin, which needn't be the measured ground state.", "starting_surface": "C₄₈H₂₄Si₄₈, over 98.3 Å². The slab was cut from the bulk crystal, with 4 bilayers and an H-capped back. The lowest bilayer and its H are held. It ends on a hexagonally stacked bilayer, which is one of this polytype's two sorts of terrace.", "search": "Basin hopping with short anneals, on the learned potentials PET-MAD-XS and PET-MAD-S (1.6), which have no spin, tried 11,797 structures, with the added atoms on the surface, in its bonds and beneath it. The lowest structures at a lower coverage (repeated at other sites) and with other added elements were also tried here, first on a learned potential. The surface's own atoms could move, but none was added or lost beyond the exchange, which fixes only the net composition. A structure didn't count if a molecule had come off (but for a hydride that hydrogen bonds hold), if two like added atoms had bonded, if one lay among the held atoms, or if it stood over 6 Å above the starting top. DFT calculated 13 of them and relaxed 10, with PET-MAD-S choosing the optimiser's steps. The lowest in this cell needn't be the real surface's form, nor one that it can reach.", "known_errors": "This kind's check against measurements passed for structures, and missed for energies and levels. In r²SCAN+rVV10, 25 bond lengths of adatoms on metals, Si and Ge were off by a mean 1.3% (0.03 Å), and the commonest site was right in all 30 layers, though for I on Ni(100) the lowest structure was a rebuilt one, and not the measured overlayer. It overbound H, O, Cl and I on metals by a mean 12% of the bond to the free atom (0.41 eV in 14 cases, against a mark of 8%), and by 28% in the four with a halogen. On those 14, rev-vdW-DF2 erred by 12% and RPBE by 5%. They take the lowest calculated coverage, which can be below the measured one. In r²SCAN+rVV10, eight changes of a work function, ionisation energy or electron affinity were off by a mean 38% (0.51 eV, against a mark of 25%), and 11 of 12 measured signs were right. The largest error was 87% (2.6 eV), for O on diamond, where the search found a rebuilt layer that the real surface needn't have. No binding energy was checked on a semiconductor. Against nine measured enthalpies of reactions among main-group gases, the bare electronic energies were off by a mean 2% (0.16 eV) in r²SCAN+rVV10, 8% in RPBE, 5% in rev-vdW-DF2 and 2% in HSE06. Against four of tungsten's fluorides, which also lack spin–orbit coupling, r²SCAN+rVV10 overbound by a mean 7% (0.9 eV). Removal energies haven't been checked against measurements, and aren't etch rates. They can jump by several eV between coverages, with how well the hole heals. Of about 1,600 whose remaining atoms another calculation also reached, a fifth were over 10% lower with the rest in its lowest known form. RPBE's removal energies can be far below the others'. In one test each on Si, TiN and HfO₂, relaxing the slabs in RPBE at its own volume raised them by 1, 5 and 19% (up to 0.65 eV), which closed under a fifth of that difference. A second search, twice as hard and from another seed, ended over 0.05 eV a cell above or below the first in 3 of 78 plain overlayers, and in 33 of 76 rebuilt layers. Those 33 differed by a median 3% of the mean reaction energy (0.04 eV), and four by over 10%. On the same structures and one k-point, VASP differed from our DFT code by a mean 0.7% in both 173 reaction energies (0.01 eV) and 100 removal energies (0.03 eV).", "lowest_structure_in_r²SCAN+rVV10": "The added atoms lie on the surface, and break none of its back bonds.", "reaction_energies_eV (negative is downhill)": [{"reaction": "H(surface) + HCl(g) → Cl(surface) + H₂(g)", "mean_from_the_starting_surface": {"r²SCAN+rVV10": -0.87, "RPBE": -0.46, "rev-vdW-DF2": -0.82, "HSE06": -0.59}, "methods_on_its_sign": "they agree", "mean_from_3_to_6_in_the_cell": {"r²SCAN+rVV10": -0.75, "RPBE": -0.31, "rev-vdW-DF2": -0.71, "HSE06": -0.46}}, {"reaction": "H(surface) + 1/2 Cl₂(g) → Cl(surface) + 1/2 H₂(g)", "mean_from_the_starting_surface": {"r²SCAN+rVV10": -1.83, "RPBE": -1.36, "rev-vdW-DF2": -1.69, "HSE06": -1.57}, "methods_on_its_sign": "they agree"}], "taking_off_an_atom": {"about": "The energy to take one atom of the surface into the gas, alone or with ligands from within 5 Å. PET-MAD-S ranked up to 12 unlike atoms that have enough within that reach, mostly with only their own and the nearest others, and DFT relaxed what the easiest of those left behind. That had no further search, so each value is an upper bound on its reaction's energy in this cell. A lone atom was taken from a modified site. Bonds and moves are net changes, since a like atom can drop into the hole. Only these products were tried.", "from_this_surface": [{"leaves_as": "SiCl(g)", "its_unpaired_electrons_in_r²SCAN+rVV10": 1, "energy_eV": {"r²SCAN+rVV10": 8.43, "RPBE": 6.76, "rev-vdW-DF2": 7.94, "HSE06": 8.04}, "methods_on_the_sign": "they agree", "bonds_cut": {"C–Si": 3, "Si–H": 1, "Si–Cl": 1}, "net_bonds_gained_by_the_rest": {"C–H": 1}, "its_ligands": "It had none of its 1 ligand, and took 1 from other atoms.", "atoms_tried": 2, "largest_move_of_the_rest_Å": 1.92}, {"leaves_as": "SiCl₄(g)", "its_unpaired_electrons_in_r²SCAN+rVV10": 0, "energy_eV": {"r²SCAN+rVV10": 9.27, "RPBE": 6.85, "rev-vdW-DF2": 9.0, "HSE06": 8.38}, "methods_on_the_sign": "they agree", "bonds_cut": {"C–Si": 3, "Si–H": 1, "Si–Cl": 4}, "net_bonds_gained_by_the_rest": {"C–H": 1}, "its_ligands": "It had none of its 4 ligands, and took 4 from other atoms.", "atoms_tried": 1, "largest_move_of_the_rest_Å": 1.92}, {"leaves_as": "CCl₄(g)", "its_unpaired_electrons_in_r²SCAN+rVV10": 0, "energy_eV": {"r²SCAN+rVV10": 15.53, "RPBE": 12.41, "rev-vdW-DF2": 14.46, "HSE06": 14.51}, "methods_on_the_sign": "they agree", "bonds_cut": {"C–Si": 4, "Si–Cl": 4}, "net_bonds_gained_by_the_rest": {"Si–Si": 3}, "its_ligands": "It had none of its 4 ligands, and took 4 from other atoms.", "atoms_tried": 1, "largest_move_of_the_rest_Å": 0.94}], "from_the_starting_surface": [{"leaves_as": "SiH(g)", "its_unpaired_electrons_in_r²SCAN+rVV10": 1, "energy_eV": {"r²SCAN+rVV10": 8.94, "RPBE": 7.86, "rev-vdW-DF2": 8.6, "HSE06": 8.72}, "methods_on_the_sign": "they agree", "bonds_cut": {"C–Si": 3, "Si–H": 2}, "net_bonds_gained_by_the_rest": {"C–H": 1}, "its_ligands": "It had 1 of its 1 ligand, but by the net change it left 1 of those behind, and took 1 from other atoms.", "atoms_tried": 1, "largest_move_of_the_rest_Å": 1.93}]}, "the_modified_layer": {"about": "All in r²SCAN+rVV10, as means over each group. For the surface's own atoms, two numbers are the values before and after the modification. Bonds are judged by distance. A back bond joins two of the starting surface's atoms, other than H and terminal groups, and counts as broken once it's 25% longer or another atom has gone into it. ICOHP (more negative for a stronger covalent bond, and not a bond energy) and the bond order ICOBI come from our DFT code's own, still provisional projection, and compare only between bonds of the same elements. Bader's charges are left out where their basins are in doubt. Löwdin's depend on the projection, and show only trends.", "added_atoms": [{"atoms": "6 Cl, bonded to 1 Si", "height_over_those_Å": 2.05, "Bader_charge_e": -0.77, "Löwdin_charge_e": -0.21, "Cl–Si": {"length_Å": 2.056, "ICOHP_eV": -7.55, "ICOBI": 0.88}}], "lowest_and_highest_added_atom_over_the_starting_top_Å": [0.55, 0.55], "mean_distance_to_the_nearest_like_added_atom_Å": {"Cl": 3.25}, "the_surface's_atoms": [{"atoms": "6 Si, bonded to 1 Cl of the added atoms", "rise_Å": -0.01, "Bader_charge_e": [2.87, 2.93], "change_of_Löwdin_charge_e": 0.15, "back_bonds_an_atom": {"before": 3.0, "kept": 3.0}, "kept_back_bonds": {"to": "C", "length_Å": [1.879, 1.874], "ICOHP_eV": [-7.02, -7.14], "ICOBI": [0.842, 0.821]}}], "broken_back_bonds_in_the_cell": 0}, "levels_eV": {"about": "The edges are the highest filled and lowest empty levels on the mesh, from the vacuum over the top face. The whole slab's are often states of its untreated back, so the upper half's take only levels with a third or more of their weight above about the starting slab's middle, and can jump by 1 eV or more as a level crosses that share. They are a thin slab's, which may be surface states, and aren't the bulk's ionisation energy or electron affinity.", "edges": {"r²SCAN+rVV10": {"before": {"whole_slab": [-6.13, -3.29], "upper_half": [-6.39, -3.29]}, "after": {"whole_slab": [-6.76, -3.97], "upper_half": [-7.02, -3.97]}}, "HSE06": {"before": {"whole_slab": [-6.5, -3.08], "upper_half": [-6.76, -3.08]}, "after": {"whole_slab": [-7.2, -3.83], "upper_half": [-7.46, -3.83]}}}, "rise_of_the_vacuum_level_over_the_held_atoms'_potential": {"r²SCAN+rVV10": 0.64, "RPBE": 0.59, "rev-vdW-DF2": 0.6, "HSE06": 0.71}}, "other_structures": {"others_that_r²SCAN+rVV10_relaxed_to_within_0.01_to_0.2_eV_a_cell": 4}, "structure": {"about": "Relaxed in r²SCAN+rVV10, in Cartesian Å, and without its 78 deepest atoms.", "cell": [[10.652, 0.0, 0.0], [-5.326, 9.225, 0.0], [0.0, 0.0, 30.0]], "added": ["Cl -0.16 3.16 13.31", "Cl -2.66 7.50 13.31", "Cl 5.48 3.17 13.31", "Cl 5.16 9.14 13.31", "Cl 2.67 4.79 13.31", "Cl 0.15 9.13 13.31"], "others": ["H 2.66 1.54 12.80", "H 5.33 6.16 12.75", "H 0.00 6.14 12.75", "H 7.98 1.54 12.75", "H 2.66 7.69 12.74", "H 7.99 4.61 12.74", "Si 2.66 1.54 11.33", "Si 0.00 6.15 11.28", "Si 5.33 6.15 11.28", "Si 7.99 1.54 11.28", "Si 7.99 4.61 11.27", "Si 2.66 7.69 11.27", "Si -0.02 3.09 11.26", "Si -2.66 7.66 11.26", "Si 5.31 9.21 11.26", "Si 2.66 4.64 11.26", "Si 0.02 9.21 11.26", "Si 5.35 3.08 11.26", "C -3.55 9.22 10.70", "C 1.77 3.08 10.70", "C 4.45 1.54 10.70", "C 4.44 4.61 10.66", "C -0.88 1.54 10.66", "C -0.89 7.69 10.66", "C 4.44 7.68 10.64", "C -0.89 4.62 10.64", "C 1.77 6.15 10.64", "C 1.78 9.22 10.64", "C 7.11 3.07 10.64", "C 7.10 6.14 10.64", "Si -3.55 9.22 8.78", "Si 1.77 3.08 8.78", "Si 4.44 1.54 8.78", "Si 4.44 4.61 8.76", "Si -0.89 1.54 8.76", "Si -0.89 7.69 8.76"]}, "run_times": ["r²SCAN+rVV10 relaxation of the starting surface in our DFT code, with other functionals' single points (120 atoms): 1,669 s on 16 vCPUs (Intel Xeon).", "r²SCAN+rVV10 relaxations of a gas in our DFT code, with other functionals' single points, 7 runs (2 to 5 atoms): 29 to 682 s each on 8 vCPUs (AMD EPYC).", "r²SCAN+rVV10 relaxations with the treatment undone, in our DFT code (120 atoms): 258 s on 16 vCPUs (Intel Xeon).", "r²SCAN+rVV10 relaxations of the surfaces that products leave behind, in our DFT code, with other functionals' single points, 4 runs (115 to 118 atoms): 731 to 4,870 s each on 16 vCPUs (AMD EPYC, Intel Xeon).", "HSE06 single points in our DFT code, from r²SCAN+rVV10's states (120 atoms): 1,717 s on 32 vCPUs (Intel Xeon).", "HSE06 single points in our DFT code, from r²SCAN+rVV10's states, 3 runs (118 to 120 atoms): 40 to 100 s each on one H100.", "basin hopping on the learned potentials PET-MAD-XS and PET-MAD-S (1.6), 2 runs (120 atoms): 1,626 to 2,209 s each on 16 vCPUs (AMD EPYC, Intel Xeon).", "r²SCAN+rVV10 relaxations of a coverage's candidates in our DFT code, with other functionals' single points (120 atoms): 2,242 s on 16 vCPUs (Intel Xeon).", "relaxations with a learned potential, and not DFT, 2 runs (120 atoms): 1 s each on one shared H100."]}